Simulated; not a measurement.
{"formula": "Ge3O4", "space_group": "P4_2/mbc", "property": "doping limits", "method": {"name": "r²SCAN supercells of the charged native defects, at one k-point, corrected for their size, and set against HSE06's band edges", "program": "VASP 6.6.1, with our DFT code for the band edges and the permittivity, and pydefect 0.10.1 for the correction", "known_error": "Where two crystals' limits differed by 0.75 eV or more, the one with the lower value had reached the higher measured carrier density in 26 of 26 p-type pairs, mostly against three oxides, and 36 of 47 n-type ones, and in wide gaps the limits can be too hopeful by 0.7 eV or more."}, "notes": ["The limits are from vacancies of Ge and O; interstitial Ge and O; the antisites Ge on O and O on Ge. Net charges are in brackets, with any spin. The elements' usual charges are no guide here, so each is taken with its electrons paired at growing charges of both signs, up to one that is too great for it, and beyond 4 only as far as its ions' full charges lead. Unpaired electrons are tried where one of those states has a level for them. A listed state needn't be the defect's stable one anywhere in the gap, and at a high charge may include carriers that the host traps beside it. A defect that rebuilds its bonds in a way that wasn't calculated may cost less, which would make a limit too hopeful. The supercell has 56 atoms, and its images lie 9.8 Å apart. There, at one mean-value k-point, away from Γ, VASP relaxed 122 defect structures with PBEsol, and then, with r²SCAN, each defect's best at each charge that it held. A relaxation stops, often at its first step in the second functional, once it is predicted to gain under 4 meV more in the first or 8 meV in the second, and that gain is counted. One that runs out of steps may have up to 50 meV left. The size correction (after Kumagai and Oba) uses a static permittivity of 12.1 to 15.7 by axis.", "A limit is the Fermi level at which the first of these native defects costs nothing, and says nothing of whether a dopant dissolves or is shallow.", "The remaining notes are on the crystal's structure and ground state.", "The gap in r²SCAN is typically 20 to 30% too narrow, by our tests."], "caution": "Some of these results are doubtful; see the notes after them.", "structure": {"cell": {"a": 8.042, "c": 5.641}, "sites": [["Ge", "4d", 0, 0.5, 0.25], ["Ge", "8h", 0.1479, 0.1674, 0], ["O", "8g", 0.3318, 0.8318, 0.25], ["O", "8h", 0.1023, 0.6203, 0]], "relaxed_in": "r²SCAN", "starting_structure": "a guess, made by putting other elements into another crystal's structure, and relaxing or resizing it with learned potentials"}, "values": {"host_band_gap_eV": 3.18, "p_type_limit_above_valence_band_eV": 0.33, "n_type_limit_below_conduction_band_eV": 1.2, "growth_for_these_limits": "the only one that competing phases leave"}, "ground_state": {"method": "r²SCAN", "program": "our DFT code", "energy_above_hull_meV_per_atom": 100, "magnetic_order": "none"}, "notes_on_the_results": {"notes": ["Aligned by the mean electrostatic potential, HSE06's valence-band top lies 0.34 eV below r²SCAN's, and its conduction-band bottom 0.37 eV above r²SCAN's, whose gap is 2.47 eV with the supercell's settings. The chemical potentials are bounded by the crystal's competing phases, calculated in our DFT code with r²SCAN at 0 K, and by O₂ at 1000 K and 1 bar, with free energies from CODATA and the NIST-JANAF tables. Any lower form of its own formula is ignored. These energies put the crystal 100 meV per atom above its competing phases of other formulas, so it is taken as level with them, which narrows the chemical potentials' range or fixes them. No growth is in equilibrium with so unstable a crystal. Its own atoms' chemical potentials are on average 0.10 eV higher than those that are used, and one element's may be many times that, which could shift a limit either way.", "p-type limit: 0.33 eV, counted from the valence-band top into the gap. With the Fermi level there, Ge on O (4+) costs nothing. This is with chemical potentials, counted from the elements at 0 K, of 0.00 eV for Ge and −2.73 eV for O, in equilibrium with elemental Ge and solid GeO₂ from the Materials Project.", "In that growth, with the Fermi level at the valence-band top, the formation energies, in the order in which the donors would pin it, are −1.32 eV for Ge on O (4+), −1.11 eV for interstitial Ge (4+), −0.49 eV for interstitial O (2+), −0.52 eV for interstitial Ge (3+, spin 1/2), −0.63 eV for Ge on O (5+, spin 1/2), −0.26 eV for Ge on O (3+, spin 1/2), −0.14 eV for the O vacancy (2+), −0.14 eV for interstitial O (3+, spin 1/2), 0.12 eV for interstitial Ge (2+), 0.37 eV for Ge on O (6+), 0.42 eV for interstitial O (4+), 1.17 eV for Ge on O (2+), 0.60 eV for the O vacancy (+, spin 1/2), 0.93 eV for interstitial O (+, spin 1/2), 1.60 eV for interstitial Ge (+, spin 1/2), 2.70 eV for Ge on O (+, spin 1/2) and 7.70 eV for O on Ge (+, spin 1/2). Where a defect costs more at a greater charge, by these energies it never takes that charge with the Fermi level in the gap. Ge on O (4+) has 2 O at 1.91 to 1.95 Å, where O had 3 Ge at 1.91 to 1.94 Å (of which 3 Ge are now 2.53 to 3.32 Å away), and lies 1.6 Å off the site, and one Ge atom has moved 2.1 Å away from the defect's site.", "n-type limit: 1.20 eV, counted from the conduction-band bottom into the gap. With the Fermi level there, the Ge vacancy (2−) costs nothing. This is in the same growth.", "In that growth, with the Fermi level at the conduction-band bottom, the formation energies, in the order in which the acceptors would pin it, are −2.39 eV for the Ge vacancy (2−), −4.13 eV for the Ge vacancy (4−), −3.15 eV for O on Ge (4−), −2.01 eV for the Ge vacancy (3−, spin 1/2), −2.73 eV for O on Ge (6−), −0.88 eV for interstitial O (2−), −1.42 eV for the O vacancy (4−), −0.66 eV for O on Ge (2−), −0.39 eV for the O vacancy (2−), 0.26 eV for the O vacancy (3−, spin 1/2), 1.66 eV for Ge on O (4−), 1.54 eV for Ge on O (3−, spin 1/2), 1.63 eV for Ge on O (2−), 0.82 eV for interstitial O (−, spin 1/2), 0.98 eV for the O vacancy (−, spin 1/2), 2.00 eV for interstitial Ge (2−), 2.39 eV for Ge on O (−, spin 1/2) and 2.61 eV for interstitial Ge (−, spin 1/2). Where a defect costs more at a greater charge, by these energies it never takes that charge with the Fermi level in the gap. Around the Ge vacancy (2−), its 3 nearest O (at first 1.94 to 2.04 Å away) move about 0.1 Å outwards.", "HSE06 often falls short in a gap this wide. DD-RSH-CAM, a hybrid whose exact exchange follows the crystal's screening in r²SCAN, puts the band edges 3.9 eV apart, by our DFT code and without spin–orbit coupling. In oxides that is often 0.5 eV or more too wide. With its edges in place of HSE06's, the same defects would give an n-type limit of 1.53 eV. In our tests on four oxides and nitrides, published n-type limits lay within about 0.2 eV of DD-RSH-CAM's, and three p-type ones between the two hybrids'.", "The Ge vacancy (2+), the Ge vacancy (+), the O vacancy (4+), the O vacancy (3+) and O on Ge (2+) are left out, since each doesn't hold that charge here, and takes electrons from the valence band or from distant atoms. Interstitial Ge (4−), interstitial Ge (3−), interstitial O (4−), interstitial O (3−) and O on Ge (5−) are left out, since each doesn't hold that charge here, and gives electrons to the conduction band or to distant atoms. Whether a defect holds a charge was tested only in PBEsol or r²SCAN, so a state that is left out might be held with the Fermi level between r²SCAN's band edge and HSE06's. The p-type limit lies beyond r²SCAN's own band edge, so such a state could pin the Fermi level sooner. A hole or an electron in a wide orbital that is made of a band's own states is taken to move with that band's edge from r²SCAN to HSE06. The formation energies above include that change, which is 0.69 eV for Ge on O (6+), 0.34 eV for Ge on O (5+, spin 1/2), 0.34 eV for O on Ge (+, spin 1/2) and 0.34 eV for the Ge vacancy (3−, spin 1/2).", "The remaining notes are on the crystal's structure and ground state.", "Learned potentials relaxed some other structures of this formula and put them higher, and DFT didn't calculate them, so one may still be lower."]}, "run_times": {"this_property": ["Our DFT code, r²SCAN single point (28 atoms, 24 k-points): 11 s on 4 vCPUs (AMD EPYC).", "Our DFT code, HSE06 single point with band energies (28 atoms, 36 k-points, bands at 1 k-point): 1.9 min on 16 vCPUs (AMD EPYC).", "Our DFT code, r²SCAN single point with band energies (28 atoms, 54 k-points, bands at 4 k-points): 18 s on 4 vCPUs (AMD EPYC).", "Our DFT code, r²SCAN DFPT Γ-point phonons, permittivity and Born charges with their ground state (28 atoms, 48 k-points, further k-points of its own for the field's response): 1.8 min on 16 vCPUs (AMD EPYC).", "pydefect, finite-size charge corrections, 158 runs: 1 to 3 s each on 4 vCPUs (AMD EPYC), summing to 5.4 min.", "Our DFT code, r²SCAN DFPT permittivity and Born charges with their ground state (28 atoms, 48 k-points, further k-points of its own for the field's response): 32 s on 16 vCPUs (AMD EPYC).", "Our DFT code, RPA@r²SCAN dielectric matrix at one q-point with its ground state (28 atoms, 2 k-points, 1,522 empty bands, 150 eV screening cutoff): 67 s on 16 vCPUs (AMD EPYC).", "Our DFT code, DD-RSH-CAM single point (28 atoms, 36 k-points): 2.0 min on 16 vCPUs (AMD EPYC).", "Our DFT code, DD-RSH-CAM's screened stand-in single point with band energies (28 atoms, 36 k-points, bands at 1 k-point): 2.4 min on 16 vCPUs (AMD EPYC).", "Its runs, timed or not, include those on the perfect crystal, and any on an element, but not those behind its hull of competing phases."]}}